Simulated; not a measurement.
{"property": "migration barrier of a dopant or an impurity", "host": "Ga2O3", "host_structure": "β-phase", "guest": "Fe", "defect": "interstitial Fe", "charge": 2, "unpaired_electrons": 4, "choice_of_charge": "A rough first look in r²SCAN tried the charges +3, +2, +1 and 0. This one was taken as the lowest of those over part of the gap. It needn't be the stable one at a given Fermi level.", "definition": "The highest point of the lowest path that was found on which the guest can travel without end in at least one direction, counted from the defect's lowest form (a form is a relaxed local minimum), at a fixed charge and spin. As for diffusion in equilibrium, the path needn't pass through that form, though a guest that starts there has to get out of it first. The guest may take a host atom's site while that atom stays beside it (within 3.3 Å for the lowest form, unless the path has a lower one, and about 4.5 Å on the way, or 0.3 Å more in the larger cell). It leaves out the energy to form the defect, and any trapping at others.", "method": "Plane-wave PAW DFT in our DFT code, on the host's r²SCAN lattice, with the supercell fixed and all atoms free. Forms were relaxed from many starts and joined by climbing-image elastic bands, in r²SCAN at 420 eV, in 90 sites with one mean-value k-point. The search then went on from its low forms and hops in 240 sites with one mean-value k-point. In all it took 181 relaxations and 152 bands in r²SCAN. r²SCAN's barrier is from single points on the deciding structures, at 520 eV with 2×2×2 k-points. HSE06's adds to each of those the change from r²SCAN to HSE06 in the 90-site cell, where both relaxed the forms and the bands. HSE06 had no search of its own. The number of unpaired electrons was held, and a path on which it changes could be lower. A charged cell has a uniform background, and no correction, which would nearly cancel in a barrier. There is no zero-point, thermal, spin–orbit or added dispersion term.", "known_errors": "Against measured barriers of interstitials, r²SCAN missed 13 in covalent semiconductors, mostly silicon, by 0.11 eV on average (at worst 0.75 too low); 5 of H, Li and He in TiO₂, SnO₂ and In₂O₃ by 0.42 eV on average (at worst 1.15 too low); and 10 loosely measured ones, most in nitrides, by 0.43 eV on average (at worst 1.15 too low). HSE06 did about as well. None was of a halogen or in HfO₂, ZrO₂ or Al₂O₃, and a measured barrier can include trapping or be along a harder direction. The search can miss a lower form or path. A second one, with other random starts and twice the effort, moved 3 of 97 barriers by over 0.1 eV. VASP, on the same structures, came within 0.02 eV of 18 r²SCAN barriers of closed-shell defects in hosts with a gap, on average, and 0.11 at worst.", "migration_barrier_eV": {"r2SCAN": 0.28, "HSE06": 0.4}, "r2SCAN_barrier_is_for_travel": "along [0 1 0]", "directions": {"about": "These are r²SCAN's as relaxed, and those by extent count from form A. Directions and planes are in the conventional cell, and stand for their equivalents, which together may span more dimensions than one path does. All but the lowest had a lighter search, and so are upper bounds.", "r2SCAN_barriers_by_extent_of_travel_eV": {"along [0 1 0]": 0.29, "within the (2 0 -1) plane": 1.04, "in all three dimensions": 1.19}}, "path": {"about": "Structures and energies here are r²SCAN's as relaxed, before the final single points, and energies count from form A. A letter stands for all of a form's copies by symmetry, and a hop may be taken either way. Up to five of the lowest forms are listed, with those on the path. Other atoms than those named may lie well off their sites.", "forms": {"A": {"r2SCAN_energy_eV": 0.0, "is": "Fe between the sites. Nearest to the guest are 3 O at 1.83 to 1.98 Å and 1 O at 2.20 Å."}, "B": {"r2SCAN_energy_eV": 0.02, "is": "Fe between the sites. Nearest to the guest are 4 O at 1.85 to 2.06 Å."}, "C": {"r2SCAN_energy_eV": 0.08, "is": "Fe between the sites, with a displaced Ga atom 2.5 Å from it. Nearest to the guest are 3 O at 1.82 to 2.02 Å."}, "D": {"r2SCAN_energy_eV": 0.08, "is": "Fe 0.8 Å from a site of Ga, with a displaced Ga atom 2.5 Å from it. Nearest to the guest are 3 O at 1.89 to 1.94 Å and 1 O at 2.24 Å."}, "E": {"r2SCAN_energy_eV": 0.16, "is": "Fe between the sites. Nearest to the guest are 2 O at 1.83 to 1.84 Å and 2 O at 2.07 to 2.23 Å."}}, "hops": [{"hop": 1, "between": ["E", "A"], "largest_moves": "Fe by 0.8 Å", "r2SCAN_energies_along_it_eV": [0.16, 0.22, 0.12, 0.03, 0.0]}, {"hop": 2, "between": ["E", "E"], "largest_moves": "Fe by 1.1 Å", "r2SCAN_energies_along_it_eV": [0.16, 0.21, 0.29, 0.21, 0.16], "is_the_highest": true}], "a_sequence_of_hops_that_repeats": [1, 2, 1], "at_the_highest_saddle": "Nearest to the guest are 2 O at 1.81 Å."}, "r2SCAN_as_relaxed_by_sites_in_the_supercell_eV": {"90": 0.32, "240": 0.28, "90, for the larger cell's form and saddle": 0.29}, "structures": {"about": "The cells are the host's r²SCAN ones. The atoms are those within 4.5 Å of the guest, in Å from it, as r²SCAN relaxed them. The saddle needn't lie beside the lowest form.", "space_group": "C2/m (12)", "conventional_cell_ang": [[12.255, 0.0, 0.0], [0.0, 3.039, 0.0], [-1.386, 0.0, 5.64]], "supercell_ang": [[13.641, 0.0, -5.64], [-2.772, 9.117, 11.281], [-2.772, -9.117, 11.281]], "lowest_form": ["Fe 0.00 0.00 0.00", "O -0.62 1.69 -0.32", "O -0.62 -1.69 -0.32", "O 1.11 0.00 1.64", "O 1.82 0.00 -1.24", "Ga -1.68 0.00 1.73", "Ga 2.62 0.00 0.47", "Ga -1.16 1.58 -2.10", "Ga -1.16 -1.58 -2.10", "O -2.08 0.00 -2.23", "O -3.02 0.00 0.51", "O -1.15 1.61 2.49", "O -1.15 -1.61 2.49", "Ga -0.96 3.10 1.00", "Ga -0.96 -3.10 1.00", "O 0.93 3.00 1.67", "O 0.93 -3.00 1.67", "Ga 0.84 1.54 3.09", "Ga 0.84 -1.54 3.09", "O 0.28 1.50 -3.24", "O 0.28 -1.51 -3.24", "Ga 2.17 1.53 -2.54", "Ga 2.17 -1.53 -2.54", "O 1.83 3.03 -1.38", "O 1.83 -3.03 -1.38", "O 3.38 1.60 0.69", "O 3.38 -1.60 0.69", "Ga 2.29 3.05 0.39", "Ga 2.29 -3.05 0.39", "O 0.44 0.00 4.20", "O -2.87 3.02 0.66", "O -2.87 -3.03 0.66", "Ga -3.97 1.58 0.31", "Ga -3.97 -1.59 0.31", "O -2.10 3.11 -2.27", "O -2.10 -3.11 -2.27"], "highest_saddle": ["Fe 0.00 0.00 0.00", "O -1.51 0.85 0.52", "O 1.51 -0.85 -0.52", "O 0.35 -0.67 2.33", "O -0.35 0.67 -2.33", "O -1.20 -2.13 0.59", "O 1.20 2.13 -0.59", "Ga 1.97 -0.81 1.39", "Ga -1.97 0.81 -1.39", "Ga -1.74 -0.79 1.93", "Ga 1.74 0.79 -1.93", "Ga 1.71 2.27 1.18", "Ga -1.71 -2.27 -1.19", "O -2.77 -0.80 -1.50", "O 2.77 0.80 1.50", "O 0.31 2.25 2.42", "O -0.31 -2.25 -2.42", "Ga -1.62 2.35 1.82", "Ga 1.62 -2.35 -1.82", "O -1.75 0.75 3.15", "O 1.75 -0.75 -3.15", "O -3.55 -0.76 1.44", "O 3.55 0.76 -1.44", "Ga 0.19 0.78 3.84", "Ga -0.19 -0.78 -3.84", "O -2.76 2.39 -1.50", "O 2.76 -2.39 1.50", "O -1.21 3.81 0.62", "O 1.21 -3.81 -0.62", "O -1.72 -2.27 3.19", "O 1.72 2.27 -3.19", "Ga 1.67 -3.83 1.15", "Ga -1.67 3.83 -1.15", "Ga -1.54 -3.78 1.76", "Ga 1.54 3.78 -1.76", "O -3.51 2.31 1.46", "O 3.51 -2.31 -1.46", "O 0.33 -3.75 2.44", "O -0.33 3.75 -2.44"]}, "warnings_in_any_run_including_those_set_aside": {"cutoff_below_recommended": "The cutoff of 420 eV is below the recommended 500 eV.", "changed_orbitals": "An atom's p, d or f electrons moved to other orbitals or atoms between two SCF runs.", "changed_spin": "The magnetic moment of an atom or the cell changed by 0.2 Bohr magnetons between two SCF runs.", "neb_electronic_states": "The barrier may be based on energies from two different electronic states.", "neb_end_point": "The first end point is at least 0.356 eV higher than another geometry on the same side of the energy maximum, so the barrier from this end point is underestimated."}, "run_times": ["a first look at one charge, with several r²SCAN relaxations side by side, in our DFT code (91 atoms): 557 s on 16 vCPUs (AMD EPYC).", "a stretch of the search, which is many r²SCAN relaxations and elastic bands, in our DFT code, 6 runs (91 atoms): 4,394 to 6,466 s each on 16 vCPUs (AMD EPYC).", "r²SCAN single point, in our DFT code, 4 runs (91 atoms): 23 to 32 s each on 16 vCPUs (AMD EPYC).", "a stretch of the search, which is many r²SCAN relaxations and elastic bands, in our DFT code, 2 runs (241 atoms): 1,886 to 6,687 s each on 32 vCPUs (AMD EPYC).", "r²SCAN single point, at the higher cutoff and on the finer mesh, in our DFT code, 5 runs (241 atoms): 586 to 699 s each on 16 vCPUs (AMD EPYC).", "relaxations in r²SCAN and then in HSE06, in our DFT code, 3 runs (91 atoms): 283 to 412 s each on 16 vCPUs (AMD EPYC).", "elastic bands in r²SCAN and then in HSE06, with their ends' relaxations, in our DFT code, 2 runs (91 atoms): 1,192 to 1,698 s each on 16 vCPUs (AMD EPYC).", "HSE06 single point, in our DFT code (91 atoms): 161 s on 16 vCPUs (AMD EPYC)."]}